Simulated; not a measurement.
{"formula": "Zr2Fe2GeSiC", "space_group": "Cm", "property": "plasma frequency and Fermi velocity", "method": {"name": "r²SCAN", "program": "The DFT code and BoltzTraP2 26.3.1", "known_error": "In our tests on 28 metals, its plasma frequencies missed the measured ones by 13% in the median and were mostly too high, most of all in the magnets Fe and FeSn, at 1.7 and 2.6 times the measured."}, "notes": ["BoltzTraP2 interpolated the bands from 1995 irreducible k-points. The sums over the Fermi surface are at 300 K, without spin–orbit coupling. The plasma frequency is Drude's, unscreened. All electrons are taken to have one mean free path λ, which isn't calculated. Correlations that make electrons heavier are left out.", "These are the figures of the magnetic order that is given, and can change much with that order.", "The remaining notes are on the crystal's structure and ground state.", "r²SCAN puts the magnetic metals Cr, Fe and Co too low in energy beside many of their compounds, so one that has been made can seem unstable, most of all where that element is among its competing phases.", "r²SCAN can give a metal moments that are too large, or that the real one lacks, and can choose the wrong order."], "structure": {"cell": {"a": 10.226, "b": 3.608, "c": 6.588, "beta": 124.24}, "sites": [["Zr", "2a", 0, 0, 0], ["Zr", "2a", 0.1288, 0, 0.5736], ["Fe", "2a", 0.3554, 0, 0.1907], ["Fe", "2a", 0.7672, 0, 0.3627], ["Ge", "2a", 0.4239, 0, 0.6225], ["Si", "2a", 0.7074, 0, 0.9509], ["C", "2a", 0.5632, 0, 0.2849]], "relaxed_in": "r²SCAN", "starting_structure": "a calculated one from the Open Quantum Materials Database"}, "values": {"plasma_frequency_eV": 2.36, "rms_fermi_velocity_1e5_m_per_s": 3.29, "resistivity_times_mean_free_path_1e-16_ohm_m2": 30.9, "lowest_plasma_frequency_eV": 2.12, "highest_plasma_frequency_eV": 2.52, "resistivity_times_mean_free_path_along_best_axis_1e-16_ohm_m2": 27.8, "resistivity_times_mean_free_path_along_worst_axis_1e-16_ohm_m2": 36.4}, "ground_state": {"method": "r²SCAN", "program": "dft", "energy_above_hull_meV_per_atom": 65, "magnetic_order": "antiferromagnetic"}, "notes_on_the_results": {"notes": ["The plasma frequency is 2.52 eV at 16° from the normal to the bc plane, 2.43 along b and 2.12 at 16° from c, with a root mean square of 2.36. On their own k-mesh, these sums have 0.28 states per eV and atom at the Fermi level.", "The resistivity times λ is 27.8 × 10⁻¹⁶ Ω m² at 19° from the normal to the bc plane, 29.6 along b and 36.4 at 19° from c, with a harmonic mean of 30.9."]}, "run_times": {"this_property": ["r²SCAN single point with band energies, 10 runs (14 atoms, 420 k-points, spin-polarised): from 26 s (bands at 110 k-points) to 3.0 min (bands at 665 k-points) on 16 vCPUs (AMD EPYC), summing to 15 min.", "BoltzTraP2, band interpolation and Boltzmann transport, 4 runs (14 atoms, 12 bands): from 3 s (110 irreducible k-points) to 24 s (1,995 irreducible k-points) on 4 vCPUs (AMD EPYC), summing to 38 s.", "Together these used 4.0 vCPU-hours."]}}